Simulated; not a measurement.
{"formula": "CaTiF6", "space_group": "Fm-3m", "property": "relaxed structure and formation energy", "method": {"name": "r²SCAN", "program": "dft", "known_error": "On oxides and halides in our tests, it missed measured formation enthalpies by 0.07 eV per atom and volumes by 1% on average. Its competing phases and elements may have used any of our builds. Put on one zero, their energies agreed within 0.13 meV per atom in nine of ten, but about one magnetic run in fifty ended in another state."}, "notes": ["The hull is built from a list of measured and predicted phases of these elements, in the same method. Most of those were relaxed by a learned potential and then loosely by DFT, which in a few left the potential's cell as it was.", "In our tests the cohesive energies of 22 transition metals missed by 0.4 eV per atom on average, and a compound carries its elements' errors in proportion.", "The formation energy is relative to fcc Ca, ω-Ti (lower in r²SCAN than its usual form) and F₂ molecules.", "The relaxed crystal is itself among the listed phases, one from the Materials Project.", "The gap of a halide in r²SCAN is typically 25 to 35% too narrow, by our tests."], "values": {"formation_energy_eV_per_atom": -3.914, "energy_above_hull_meV_per_atom": 0, "cohesive_energy_eV_per_atom": 5.42, "band_gap_eV": 5.39, "gap_is_direct": true, "least_direct_gap_eV": 5.39, "density_g_per_cm3": 2.4, "volume_Å3_per_atom": 17.49, "magnetic_order": "none", "dimensions_of_bonding": 3, "is_polar": false, "nearest_neighbours_Å": {"Ti–F": 1.87, "Ca–F": 2.25}, "neighbours": {"Ca": "6 F at 2.25 Å [CaF₆ octahedron]", "Ti": "6 F at 1.87 Å [TiF₆ octahedron]", "F": "1 Ti at 1.87 Å and 1 Ca at 2.25 Å"}, "lowest_mixture_of_other_formulas": [{"formula": "CaTi2F10", "space_group": "Pban", "share_of_atoms": 0.812, "formation_energy_eV_per_atom": -3.811, "structure_is_from": "our own calculations"}, {"formula": "CaF2", "space_group": "Fm-3m", "share_of_atoms": 0.188, "formation_energy_eV_per_atom": -4.245, "structure_is_from": "the Materials Project"}], "energy_above_that_mixture_meV_per_atom": -21}, "measured": ["Measured at an unlisted temperature, in space group R-3m: a = 5.771 Å and c = 14.136 Å (Revue de Chimie Minerale 7, 967, 1970; COD 1533036). The relaxed volume is 3.0% larger. The relaxed crystal is more symmetric than the measured one: its atoms are displaced by up to 0.25 Å.", "Measured on CaTiF6 (R-3m): volume 16.99 Å³/atom (diffraction)."], "structure": {"cell": {"a": 8.241}, "sites": [["Ca", "4a", 0, 0, 0], ["Ti", "4b", 0.5, 0.5, 0.5], ["F", "24e", 0.2731, 0, 0]], "relaxed_in": "r²SCAN", "before_relaxation": {"source": "a measured one from the Crystallography Open Database", "space_group": "R-3m", "cell": {"a": 5.771, "c": 14.136}, "sites": [["Ca", "3a", 0, 0, 0], ["Ti", "3b", 0, 0, 0.5], ["F", "18h", 0.1633, 0.8367, 0.1027]]}}, "notes_on_the_results": {"notes": ["DFT reaches this structure both by itself and after a learned potential has taken the relaxation's first steps. No distortion of lower symmetry was looked for, except any that an order of spins or orbitals brings, so the crystal may be unstable against one.", "The crystal's relaxation began in space group R-3m with 8 atoms in the primitive cell, and ended within 0.03 Å of the higher symmetry of space group Fm-3m.", "Through its 6 F, Ca shares corners with 6 Ti. Through its 6 F, Ti shares corners with 6 Ca.", "Another structure of this formula, one from the Materials Project in space group R-3, is level with the crystal, and its volume is about 3% smaller.", "No moments survive from a start with parallel spins.", "The band gap is direct, at Γ."]}, "run_times": {"relaxation_and_ground_state": ["r²SCAN single point, 2 runs (8 atoms, 4×4×4 k-mesh, spin-polarised): 7 s each on 4 vCPUs (AMD EPYC).", "r²SCAN relaxation, 2 runs (8 atoms): 6 s (50 k-points, 5 steps) and 10 s (4×4×4 k-mesh, 7 steps) on 4 vCPUs (AMD EPYC).", "r²SCAN relaxation (8 atoms, 7×7×7 k-mesh, 2 steps): 6 s on 16 vCPUs (AMD EPYC).", "r²SCAN single point with band energies, 2 runs (8 atoms, 4×4×4 k-mesh): 5 s (bands at 3 k-points) and 6 s (bands at 60 k-points) on 4 vCPUs (AMD EPYC).", "Together these used 4.3 vCPU-minutes."]}}